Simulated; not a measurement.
{"formula": "LaIrIn2", "space_group": "Cmcm", "property": "phonon spectrum", "method": {"name": "harmonic phonons by finite displacements in r²SCAN", "program": "Our DFT code for the forces and phonopy 4.13 for the interpolation, with our own scripts for the force constants and sums", "known_error": "In our tests of r²SCAN, 11 of 136 crystals with a measured structure had an imaginary mode, and in 7 crystals whose lowest mode was at 20i to 73i cm⁻¹, VASP's lay within 9 cm⁻¹ of it."}, "notes": ["The force constants are from frozen waves at 14 distinct wavevectors, on a superlattice that is at least 16 Å across. The softest waves were calculated again with more k-points.", "The electrons are smeared by 0.15 eV, which weakens any anomaly that comes from the Fermi surface.", "The zone's boundary is listed only where a wave doubles the cell.", "In a metal an imaginary mode can depend on the functional: in our test on a compound without moments, one of about 70i cm⁻¹ in r²SCAN was a real 75 in PBEsol.", "The k-points can move a metal's low modes far: in our tests a denser mesh raised one by half in one metal, and made a large imaginary one real in another.", "The dispersion's lines are in the reciprocal axes of the conventional cell, and run from Γ up to the wave that doubles the primitive cell. A point with * is interpolated, which is least sure for the lowest branches, and can make a real mode imaginary.", "A negative frequency is an imaginary one.", "Wavevectors q are in the reciprocal axes of the conventional cell. After ≡ comes the shortest equivalent one.", "The values leave out spin–orbit coupling."], "caution": "Some of these results are doubtful; see the notes after them.", "values": {"has_imaginary_modes": true, "most_imaginary_frequency_cm-1": -21, "most_imaginary_at": "q = (1, 0, 0) ≡ (0, 1, 0)", "highest_frequency_cm-1": 170, "optical_frequencies_at_gamma_cm-1": [59, 68, 73, 75, 85, 88, 88, 90, 99, 106, 113, 124, 125, 135, 136, 142, 142, 144, 145, 150, 155], "frequencies_at_zone_boundary_cm-1": {"q = (1, 0, 0) ≡ (0, 1, 0)": [-21, 52, 54, 56, 65, 73, 76, 77, 80, 93, 103, 104, 108, 111, 121, 124, 129, 133, 134, 138, 147, 147, 151, 169], "q = (0, 0, 1/2)": [41, 41, 47, 47, 66, 66, 67, 67, 84, 84, 98, 98, 113, 113, 123, 123, 125, 125, 144, 144, 149, 149, 153, 153], "q = (1, 0, 1/2) ≡ (0, 1, 1/2)": [44, 44, 58, 58, 69, 69, 71, 71, 86, 86, 102, 102, 119, 119, 119, 119, 124, 124, 139, 139, 145, 145, 167, 167], "q = (1/2, 1/2, 0)": [52, 56, 57, 67, 67, 72, 75, 88, 89, 93, 95, 101, 102, 103, 119, 126, 127, 128, 137, 153, 154, 154, 159, 164], "q = (1/2, 1/2, 1/2)": [59, 59, 65, 65, 69, 69, 74, 74, 82, 82, 101, 101, 108, 108, 118, 118, 135, 135, 142, 142, 157, 157, 159, 159]}, "dispersion_cm-1": {"(ζ, 0, 0)": {"ζ = 0": [0, 0, 0, 59, 68, 73, 75, 85, 88, 88, 90, 99, 106, 113, 124, 125, 135, 136, 142, 142, 144, 145, 150, 155], "ζ = 1/4*": [27, 47, 60, 66, 68, 70, 72, 74, 81, 92, 94, 95, 104, 117, 117, 126, 128, 131, 146, 146, 149, 151, 152, 157], "ζ = 1/2": [53, 58, 62, 66, 66, 68, 80, 86, 90, 95, 97, 98, 101, 108, 109, 119, 129, 131, 141, 152, 153, 155, 158, 165], "ζ = 3/4*": [56, 58, 61, 66, 67, 69, 72, 74, 82, 97, 102, 102, 105, 106, 112, 114, 117, 143, 145, 149, 149, 151, 152, 167], "ζ = 1": [-21, 52, 54, 56, 65, 73, 76, 77, 80, 93, 103, 104, 108, 111, 121, 124, 129, 133, 134, 138, 147, 147, 151, 169]}, "(0, ζ, 0)": {"ζ = 0": [0, 0, 0, 59, 68, 73, 75, 85, 88, 88, 90, 99, 106, 113, 124, 125, 135, 136, 142, 142, 144, 145, 150, 155], "ζ = 1/4*": [6, 17, 29, 55, 68, 72, 73, 83, 84, 89, 91, 103, 106, 113, 122, 125, 134, 136, 141, 141, 146, 148, 151, 155], "ζ = 1/2": [-6, 32, 51, 55, 68, 69, 73, 74, 82, 87, 98, 106, 107, 113, 115, 127, 131, 135, 139, 142, 147, 148, 151, 158], "ζ = 3/4*": [-17, 45, 51, 62, 66, 70, 75, 78, 79, 87, 103, 104, 108, 110, 117, 126, 130, 134, 138, 138, 147, 147, 151, 166], "ζ = 1": [-21, 52, 54, 56, 65, 73, 76, 77, 80, 93, 103, 104, 108, 111, 121, 124, 129, 133, 134, 138, 147, 147, 151, 169]}, "(0, 0, ζ)": {"ζ = 0": [0, 0, 0, 59, 68, 73, 75, 85, 88, 88, 90, 99, 106, 113, 124, 125, 135, 136, 142, 142, 144, 145, 150, 155], "ζ = 1/8*": [11, 13, 16, 58, 66, 72, 76, 82, 87, 88, 90, 101, 108, 112, 122, 125, 133, 138, 139, 143, 145, 148, 150, 155], "ζ = 1/4*": [22, 26, 32, 57, 61, 70, 76, 79, 84, 87, 90, 105, 108, 113, 120, 123, 130, 134, 140, 145, 148, 149, 151, 154], "ζ = 3/8*": [32, 37, 43, 54, 58, 68, 70, 77, 82, 85, 93, 103, 109, 117, 118, 122, 127, 129, 142, 146, 147, 151, 151, 153], "ζ = 1/2": [41, 41, 47, 47, 66, 66, 67, 67, 84, 84, 98, 98, 113, 113, 123, 123, 125, 125, 144, 144, 149, 149, 153, 153]}}, "density_of_states": {"bin_width_cm-1": 10, "percent_of_modes": [0, 0, 1, 2, 3, 6, 11, 11, 6, 7, 9, 8, 7, 4, 10, 11, 3], "percent_imaginary": "<0.1"}, "mean_frequency_cm-1": null, "zero_point_energy_meV_per_atom": null, "vibrational_entropy_J_per_K_mol_atoms": null, "isochoric_heat_capacity_J_per_K_mol_atoms": null}, "structure": {"cell": {"a": 4.465, "b": 10.285, "c": 8.14}, "sites": [["La", "4c", 0, 0.0648, 0.25], ["Ir", "4c", 0, 0.7865, 0.25], ["In", "8f", 0, 0.3504, 0.051]], "relaxed_in": "r²SCAN", "starting_structure": "a calculated one from the Materials Project"}, "ground_state": {"method": "r²SCAN", "program": "our DFT code", "energy_above_hull_meV_per_atom": 0, "magnetic_order": "none"}, "notes_on_the_results": {"notes": ["There are imaginary modes at 2 of the 14 wavevectors that were calculated. The lowest calculated mode is 21i cm⁻¹ at the zone-boundary point q = (1, 0, 0) ≡ (0, 1, 0). It has 41% of its kinetic energy on Ir, 37% on La and 22% on In, and moves the atoms mostly along a. La moves furthest. So the crystal, as calculated, would probably distort at 0 K, unless zero-point motion prevents it. Heat can make such a structure stable, which harmonic phonons can't show.", "The sums over the modes don't count as values, since they need every mode to be real. With every imaginary mode taken as a real one of the same size, the sums over the zone give a mean frequency of 104 cm⁻¹, a zero-point energy of 19.3 meV per atom, and at 298 K an entropy of 44.4 and a heat capacity of 24.4 J/(K·mol of atoms)."]}, "run_times": {"this_property": ["Our DFT code, r²SCAN single point, 84 runs: from 19 s (8 atoms, 1,024 k-points) to 4.5 min (32 atoms, 256 k-points) on 16 vCPUs (AMD EPYC), summing to 2.3 h.", "phonopy, phonon spectrum and thermal properties from given force constants (8 atoms): 2 s on 4 vCPUs (AMD EPYC).", "phonopy, phonon density of states from given force constants (8 atoms): 2 s on 4 vCPUs (AMD EPYC).", "phonopy, phonon dispersion from given force constants (8 atoms): 1 s on 4 vCPUs (AMD EPYC).", "Together these used 37 vCPU-hours."]}}